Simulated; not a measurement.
{"material": "bilayer CsHg₅Cl₁₁", "family": "bilayers of layered halides, oxides and other crystals", "design": {"layer": "CsHg5Cl11"}, "joint": "bilayer CsHg₅Cl₁₁", "method": "Two layers in vacuum, at 0 K, with their atoms and lattice relaxed in r²SCAN+rVV10 (PAW, 500 eV, and 700 eV for the lattice). They are also pressed up to 1.2 Å closer and relaxed again, and the lower minimum is kept. Stiffnesses are those between the layers' centres of mass, with each plane of atoms free to move as a whole, and that for shear is the mean of two directions. The parted layers keep the joint's lattice. Where a crystal has two unlike gaps that alternate, only one is calculated. Band gaps are found on a k-mesh, where any spin–orbit shift is r²SCAN's, and any shift to HSE06 is interpolated from a mesh that may be coarser. Energies and forces have no spin–orbit coupling or dipole correction. No other stacking, magnetic order or charge-density wave is sought.", "check_against_measurements": {"summary": "The gap was compared with those of 43 bulk crystals (Crystallography Open Database), 36 of them with halogens outermost. On the 40 that gave a value it was 0.02 Å too wide on average, and 0.11 Å off in a change between two of them, against 1.0 Å for predicting none. Only three had gaps under 2 Å, which came out about 0.16 Å too narrow, and without them the error is 0.09 Å against 0.46. All but one had at most 8 atoms in a layer's cell, as only half of the list does. The comparison leaves out hydroxides, which are unchecked, and five layers with pnictogens outermost that had been compared earlier, one of which was 1.1 Å wider than its bulk crystal. The stiffnesses were compared with 13 crystals' each, nearly all from a bulk crystal's elastic constants or vibrations, which needn't be a bilayer's. A change in the shear stiffness was off by a factor of 2.3, against 2.7 for predicting none, and one in the normal stiffness by a factor of 2.6, which is no better than predicting none. Without that same pnictogen the factors are 1.5 and 1.9. The work of separation is unchecked.", "properties": {"gap between the layers": {"bar": "met", "least_change_taken_as_resolved": "0.35 Å"}}, "failed": {"normal stiffness": "an error in a change of 0.96 in the logarithm, against a bar of 0.25 and 0.88 for predicting no change"}}, "start": "The layers began as they lie in a measured crystal, of space group 12 (the Crystallography Open Database's entry 1536392; Zhurnal Neorganicheskoi Khimii 39, 550, 1994). Their gap began at 0.80 Å. Once relaxed, they were pressed 1.1 Å closer and relaxed again, which led to the same energy, within 0.002 J/m².", "spins": "The calculation has no spin polarisation.", "k_mesh": [8, 6], "values": {"normal_stiffness_GPa_per_nm": 43.7, "breathing_mode_per_cm": 24.5, "breathing_mode_share_of_rigid_motion": 0.91, "shear_stiffness_GPa_per_nm": 17.2, "shear_modes_per_cm": [12.4, 16.3], "gap_between_outermost_nuclei_angstrom": 0.791, "nearest_atoms": "Hg–Cl", "nearest_distance_angstrom": 3.05, "work_of_separation_J_per_m2": 0.369, "rigid_pull_angstrom_and_J_per_m2": [[-0.3595, 0.0731], [-0.1795, 0.0152], [0.0005, 0.0], [0.1805, 0.0108], [0.3605, 0.0365], [0.5405, 0.0698], [0.7205, 0.1062], [0.9005, 0.1426], [1.0805, 0.1772]], "one_layer_as_it_lies_in_the_joint": {"method": "HSE06 plus r²SCAN's spin–orbit shift", "band_gap_eV": 4.41}, "bilayer": {"method": "HSE06 plus r²SCAN's spin–orbit shift", "band_gap_eV": 4.23}}, "structure_before_relaxing": {"lattice_angstrom": [[6.668, 0.0, 0.0], [-0.7411, 10.2948, 0.0], [0.0, 0.0, 29.16]], "symbols": ["Cs", "Cl", "Cl", "Cl", "Cl", "Cl", "Cl", "Cl", "Cl", "Hg", "Cl", "Cl", "Hg", "Hg", "Hg", "Cl", "Hg", "Cs", "Cl", "Cl", "Cl", "Cl", "Cl", "Cl", "Cl", "Cl", "Hg", "Cl", "Cl", "Hg", "Hg", "Hg", "Cl", "Hg"], "positions_angstrom": [[0.0, 0.0, 11.013], [1.315, 3.044, 9.226], [1.315, 3.044, 12.799], [4.663, 3.607, 11.013], [0.852, 9.497, 14.179], [0.852, 9.497, 7.846], [5.075, 0.798, 14.179], [3.334, 0.0, 11.013], [1.264, 6.687, 11.013], [2.727, 8.39, 8.591], [4.612, 7.251, 12.799], [4.612, 7.251, 9.226], [3.2, 1.905, 8.591], [3.2, 1.905, 13.434], [2.727, 8.39, 13.434], [5.075, 0.798, 7.846], [2.963, 5.147, 11.013], [2.963, 5.147, 18.147], [4.279, 8.192, 16.361], [4.279, 8.192, 19.934], [0.958, 8.755, 18.147], [4.557, 4.35, 21.314], [4.557, 4.35, 14.981], [1.37, 5.945, 21.314], [-0.371, 5.147, 18.147], [4.969, 1.54, 18.147], [6.432, 3.243, 15.726], [1.648, 2.103, 19.934], [1.648, 2.103, 16.361], [-0.505, 7.052, 15.726], [-0.505, 7.052, 20.569], [6.432, 3.243, 20.569], [1.37, 5.945, 14.981], [0.0, 0.0, 18.147]], "layer": [0, 0, 0, 0, 0, 0, 0, 0, 0, 0, 0, 0, 0, 0, 0, 0, 0, 1, 1, 1, 1, 1, 1, 1, 1, 1, 1, 1, 1, 1, 1, 1, 1, 1]}, "structure": {"lattice_angstrom": [[6.6996, -0.111, 0.0], [-0.9168, 9.9595, 0.0], [0.0, 0.0, 29.16]], "symbols": ["Cs", "Cl", "Cl", "Cl", "Cl", "Cl", "Cl", "Cl", "Cl", "Hg", "Cl", "Cl", "Hg", "Hg", "Hg", "Cl", "Hg", "Cs", "Cl", "Cl", "Cl", "Cl", "Cl", "Cl", "Cl", "Cl", "Hg", "Cl", "Cl", "Hg", "Hg", "Hg", "Cl", "Hg"], "positions_angstrom": [[0.0, 0.0, 10.988], [1.435, 3.099, 9.153], [1.242, 2.899, 12.794], [4.679, 3.408, 11.141], [0.661, 9.175, 14.184], [0.647, 9.182, 7.899], [5.122, 0.674, 14.184], [3.35, -0.055, 11.058], [1.104, 6.441, 11.141], [2.489, 8.059, 8.736], [4.541, 6.949, 12.794], [4.347, 6.75, 9.153], [3.294, 1.79, 8.736], [3.202, 1.816, 13.458], [2.581, 8.032, 13.458], [5.136, 0.667, 7.899], [2.891, 4.924, 11.108], [2.891, 4.924, 18.172], [4.133, 7.824, 16.365], [4.327, 8.023, 20.006], [0.87, 8.443, 18.018], [4.455, 4.146, 21.26], [4.469, 4.14, 14.975], [1.327, 5.702, 21.26], [-0.458, 4.98, 18.102], [4.912, 1.405, 18.018], [6.389, 2.997, 15.701], [1.456, 1.825, 20.006], [1.65, 2.025, 16.365], [-0.606, 6.851, 15.701], [-0.514, 6.825, 20.423], [6.297, 3.024, 20.423], [1.314, 5.709, 14.975], [0.0, 0.0, 18.052]], "layer": [0, 0, 0, 0, 0, 0, 0, 0, 0, 0, 0, 0, 0, 0, 0, 0, 0, 1, 1, 1, 1, 1, 1, 1, 1, 1, 1, 1, 1, 1, 1, 1, 1, 1]}, "run_times": ["r²SCAN+rVV10 relaxation of the lattice in the DFT code, 2 runs (34 atoms): 1,214 to 1,380 s each on 16 vCPUs (AMD EPYC).", "r²SCAN+rVV10 relaxation, 3 runs (17 to 34 atoms): 57 to 304 s each on 16 vCPUs (AMD EPYC).", "r²SCAN+rVV10 single points, 27 runs (34 atoms): 61 to 990 s each on 16 vCPUs (AMD EPYC, Intel Xeon).", "r²SCAN+rVV10 band edges, 4 runs (17 to 34 atoms): 23 to 80 s each on 16 vCPUs (AMD EPYC).", "r²SCAN spin–orbit band edges, 2 runs (17 to 34 atoms): 391 to 583 s each on 60 vCPUs (AMD EPYC, Intel Xeon).", "HSE06 band edges, 2 runs (17 to 34 atoms): 565 to 1,634 s each on 16 vCPUs (Intel Xeon)."]}